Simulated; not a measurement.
{"title": "Selective deposition: Ru(EtCp)₂ [bis(ethylcyclopentadienyl)ruthenium] on a layer of the inhibitor SiMe₂(nOct)(NMe₂) [(dimethylamino)dimethyl(octyl)silane] on bare Cu(111)", "layer": {"each_molecule_binds_by": "SiMe₂(nOct)(NMe₂) → SiC₁₂H₂₈N* + ½ H₂", "molecules_in_the_full_cell": 2, "molecules_per_nm2": 1.3, "note": "The layer is taken as given here, whether or not it would form and last at a process's temperature."}, "notation": "A star marks what is bound to the surface, and an inhibitor's group is written as its formula in square brackets.", "series": [{"series": "Selective deposition: Ru(EtCp)₂ [bis(ethylcyclopentadienyl)ruthenium] on a layer of SiMe₂(nOct)(NMe₂) [(dimethylamino)dimethyl(octyl)silane] on each surface", "what_changes": "the surface"}, {"series": "Selective deposition: each precursor on a layer of SiMe₂(nOct)(NMe₂) [(dimethylamino)dimethyl(octyl)silane] on bare Cu(111)", "what_changes": "the precursor"}, {"series": "Selective deposition: Ru(EtCp)₂ [bis(ethylcyclopentadienyl)ruthenium] on a layer of each inhibitor on bare Cu(111)", "what_changes": "the inhibitor"}], "method": {"slab": "The slab was cut from the bulk crystal, with 4 atomic layers. The lowest 2 are held at the bulk's places. Its pattern was then repeated in a wider cell. Learned potentials proposed the layer's packing. For this record DFT relaxed all but the 54 held atoms of the slab's 192 (Cu₁₀₈Si₂C₂₄H₅₆N₂), in a periodic cell of 13.08 by 13.08 Å at 120° (1.48 nm²) that is 30 Å high. Those atoms and that height are the full layer's.", "dft": "Plane-wave PAW DFT, with a cutoff of 510 eV (around which the plane waves fade out), a 2×2 mesh of k-points shifted from Γ by 0.5 and 0.5 of a step, Gaussian smearing of 0.2 eV and a dipole correction. Each gas is one molecule in a box, at the same cutoff. Structures were converged on r²SCAN+rVV10's own forces, to 0.05 eV/Å, or at worst 0.1, unless a doubt says otherwise, by our optimiser, in which a learned potential only chooses the next point. Each energy is then a single point with a search for lower electronic states, magnetic ones included. The values in optB88-vdW and rev-vdW-DF2 are such single points on r²SCAN+rVV10's structures, and not those methods' own minima or saddles. The values on a finer k-mesh are single points on the same structures.", "search": "The structures were proposed by the potential PET-MAD (PET-MAD-S 1.6, learned from r²SCAN without spin), with D3(BJ) added. For binding, the whole precursor was dropped on the layer from up to 30 starts, and the lowest were briefly annealed with the layer. A reaction's own start counts as bound too, unless the potential's way in to it has a hump that would hinder it. A lower start behind such a hump is noted, or listed as a reaction if it binds by over 1.8 eV. Each search's energies count from the lowest, in DFT, of a few forms of the layer alone, among them any lower one that it had itself made. These reactions were searched, unless a note says otherwise: up to three sorts with the face itself, at the roomiest places that the layer leaves, and the likeliest of a few sorts of attack on the inhibitor. For each, the precursor was lowered into the layer from up to 30 starts, held with its bonds half made, and annealed. The lowest structures were climbed to saddles, or scanned along those bonds. Where the top was low, the precursor was also drawn back out by stages, to look for a higher point on its way in. DFT then converged the best path's top and its products, but didn't follow the path between them. A saddle has a negative curvature in DFT along the reacting bonds, and may have soft unstable motions besides. Where none was reached, the top is a structure that springs held, without the springs' energy, which can lie above or below the true saddle. Where the way in has a top too, the values are for the one whose free energy at 500 K is estimated to be higher, and each rate takes whichever is higher by its own method and temperature. A second learned potential also annealed some of the best structures, and its structure is used where DFT found that clearly lower. A lower pose or path, or another reaction altogether, may exist.", "states": "All of these are r²SCAN+rVV10's, unless a key names another method. An atom's number is its place in the cell, and a bonded neighbour is any atom within about 1.3 times the sum of the covalent radii, which at a saddle can be a mere contact. Energies count from the surface before the step, with any arriving gas far away. The dipole is the whole cell's, and is positive where its positive end is on top. The room above a site is the mean distance to the inhibitors' nearest heavy atom from points 1.5, 3 and 4.5 Å above it, each counted up to 6 Å. Positions are those of the precursor and the atoms that hold it, with the vacuum along +z.", "rates": "Rates are by transition-state theory, from each named method's energies on r²SCAN+rVV10's structures, with a value for each temperature. The spread is the range of the methods' logarithms. rev-vdW-DF2 and optB88-vdW are close kin, so their agreement shows little. Gases are ideal, with their translation, rigid rotation, symmetry number and spin. Estimated vibrations come from a rule of ours, which turns a gas's rigid motions into soft vibrations and is fitted to calculated ones, so their prefactors are only typical ones. On 919 calculated states, most of them outside that fit, it misses the free energy's thermal part by 12% on average (about 13-fold in a rate at 280 °C), and by far more with bulky ligands, so it's shifted to match a like calculated state where there is one. For a bulky precursor that is bonded or reacting on an insulator's layer, that shift instead comes from fits of ours to how tightly its structure is held, made on about 4,000 calculated states. With each face left out in turn, they miss those states' thermal part by 5% on average (about threefold in a rate at 250 °C). They're less sure in the most crowded states, and at a top that is no saddle. On a conductor's layer the same fits are used, and are less sure, since they were made on insulators. They're corrected there by half of their mean miss on the clean face, for that precursor or else for others. Every site is taken to cover 0.2 nm², to match the calculated one, to ignore its neighbours and to trap each molecule that strikes it while it's empty. Desorption follows from that by detailed balance. “At once” marks a constant over kT/h, about 10¹³ s⁻¹, where this theory fails and no spread is given. A reaction's rate is how fast an unreacted site is converted for good, if that were its only reaction. A product can fall back until its by-product leaves, or until a further step uses it up, which is assumed to take a second. Only the time that a site spends unreacted is counted, so a rate can exceed that step's. An H atom that splits off an arriving molecule on a metal is assumed not to return. The rate includes the wait for a molecule, so it can't exceed the collisions, and methods that all reach that limit may still differ on the barrier. Tunnelling, other conformers and a weakly bound molecule's free gliding are left out, so the spread isn't the whole error. These are single steps on an ideal face, and not rates of growth."}, "known_errors": ["This method's transition states missed our check against measurements: r²SCAN+rVV10 put 18 of 19, mostly of small molecules on silicon and metals, lower against the gas than experiments do, and was off by 0.38 eV on average (76% of their mean size, or 3.7 decades in a rate at 250 °C), and rev-vdW-DF2 by 0.30 eV (59%). A second check judged r²SCAN+rVV10's mean errors by pass marks that we fixed beforehand. Its measurements are mostly of small molecules, and its desorptions mostly of weakly bound ones, near 200 K. The 55 free-energy barriers to desorption from metals were 22% off, mostly too high, which passes, but is no better than guessing one value for all (rev-vdW-DF2 was 30% off, mostly too low, and misses). Without Au and Ag r²SCAN+rVV10's error is 32%, which would miss. The 31 on bare oxides and graphite were 18% off, which passes (rev-vdW-DF2 was 29% off, and misses). The 20 prefactors of desorption were 1.5 decades off, mostly too high, which only just passes, but is no better than guessing one value for all. The 16 free-energy barriers to a first reaction on metals were 26% off, mostly too low, which misses (rev-vdW-DF2 was 26% off, mostly too low, and misses). The 14 free-energy barriers to a layer's decomposition on metals were 51% off, mostly too high, which misses, and is no better than guessing one value for all (rev-vdW-DF2 was 50% off, and misses). The worst was four times too high, in a perfect layer that left its fragments no free site, and 3 more layers gave no value. The 10 chances that a precursor reacts at a collision were 4.2 decades off, too high in 8, which misses, and is no better than guessing one value for all (rev-vdW-DF2 was 4.0 decades off, too high in 8, and misses). About half of those references are our estimates from the dose that saturates a face, whereas the calculation is for its best site. The 12 chances that H₂ or CH₄ reacts at a collision with a metal were 1.6 decades off, too high in 12, which passes (rev-vdW-DF2 was 1.0 decades off, too high in 10, and passes). The 43 full layers' densities were 27% off, which misses. On metals the outcome was right for 42 of 43 molecules that react on heating, and 18 of 27 that leave whole, which misses. Another 5 of its slowest cases hadn't ended. No rate was checked for a precursor of Mo, Ru or Hf, on a native oxide, or for any precursor on a layer.", "The layer is one packing in a small periodic cell, on an ideal slab, and a missing molecule repeats in every cell. A real layer has a range of gaps, and boundaries and dirt, and can spread aside to make room. A co-reactant can also change it, as by hydrolysing a silane's remaining ligands. So these numbers don't say whether a real film grows. No barrier in a layer has been checked against a measurement.", "Forty cases on layers were searched again, from another seed and with twice the effort. In r²SCAN+rVV10, 76 bound states moved by 0.06 eV on average (5% of the binding), and three were lower by 0.2 to 0.9 eV. 126 reactions' tops moved by 0.15 eV (13% of their mean distance from the gas's level): 12 were lower by 0.2 to 1.3 eV, and 14 higher by 0.2 to 1.0. So the fastest rate at 250 °C moved over a hundredfold on 17 of 75 faces. Both searches share their potentials and their rules for sites, and can miss the same path.", "Outside the rates, energies are electronic ones, extrapolated to no smearing, with no zero-point, thermal or entropy terms and no spin–orbit coupling. They hold for this slab and coverage, and the slab's size wasn't varied for this case.", "These are calculated steps on ideal slabs, and no forecast of whether or where a film grows, even where the methods agree. A rule that we built on such steps called 22 of 50 published cases of selective deposition rightly (44%), where always saying “no selectivity” gets 25."], "on_the_full_layer": {"the_layer_alone": {"room_above_the_roomiest_site_Å": 2.4, "work_function_eV": 3.48, "dipole_e_Å": 1.21}, "binding": {"value": {"quantity": "adsorption energy of the whole precursor, which is negative where it binds", "eV": {"r²SCAN+rVV10": -0.75, "optB88-vdW": -0.97, "rev-vdW-DF2": -0.68, "r²SCAN+rVV10 on a finer k-mesh": -0.75}, "agreement": "The slab's 3 methods with dispersion agree on the sign, and span 0.29 eV, or 39% of r²SCAN+rVV10's value."}, "held_by": "no bond or hydrogen bond, going by distances", "shortest_distances_Å": {"its H to an inhibitor's H": 2.15}, "height_of_its_Ru_above_the_undisturbed_layer's_highest_heavy_atom_Å": 1.9, "bader_charge_of_the_bound_molecule_e": 0.0}, "reactions": [{"sort": "scission of its Ru–EtCp bond", "equation": "Ru(EtCp)₂ → Ru(EtCp)* + EtCp*"}, {"sort": "scission of one of its C–H bonds", "equation": "Ru(EtCp)₂ → C₁₄H₁₇Ru* + H*, by C–H scission", "outcome": "DFT converged a saddle.", "doubts": ["Some of these results are doubtful; see the notes after them."], "values": [{"quantity": "energy of the saddle, from the layer and the gas apart", "eV": {"r²SCAN+rVV10": 1.04, "optB88-vdW": 0.96, "rev-vdW-DF2": 1.23, "r²SCAN+rVV10 on a finer k-mesh": 1.04}, "agreement": "The slab's 3 methods with dispersion agree on the sign, and span 0.27 eV, or 26% of r²SCAN+rVV10's value."}, {"quantity": "barrier, from the bound precursor to the saddle", "eV": {"r²SCAN+rVV10": 1.79, "optB88-vdW": 1.93, "rev-vdW-DF2": 1.91, "r²SCAN+rVV10 on a finer k-mesh": 1.79}, "agreement": "The slab's 3 methods with dispersion span 0.14 eV, or 8% of r²SCAN+rVV10's value."}, {"quantity": "that top less the same reaction's on the clean face, each from its own reactants apart, in its own cell and at its own best site, which needn't be the same one", "eV": {"r²SCAN+rVV10": 1.08, "optB88-vdW": 0.78, "rev-vdW-DF2": 0.89}, "agreement": "The slab's 3 methods with dispersion agree on the sign, and span 0.30 eV, or 28% of r²SCAN+rVV10's value."}, {"quantity": "reaction energy with all the products on the surface, from the layer and the gas apart", "eV": {"r²SCAN+rVV10": -0.06, "optB88-vdW": 0.03, "rev-vdW-DF2": 0.31, "r²SCAN+rVV10 on a finer k-mesh": -0.06}, "agreement": "The slab's 3 methods with dispersion disagree on the sign, and span 0.37 eV, about a value near zero."}], "states": [{"state": "the reaction's top", "energy_eV": 1.04, "lengths_Å": {"C199–H208": 1.62, "H208–Cu82": 1.74, "C199–Cu84": 2.05}, "height_of_its_Ru_above_the_undisturbed_layer's_highest_heavy_atom_Å": -2.5, "bonded_neighbours_Å": {"Cu82": "H208 1.74, 9 Cu at 2.48 to 2.58", "Cu84": "H208 1.69, C199 2.05, 9 Cu at 2.52 to 2.79", "C199": "C200 1.44, C198 1.45, Cu84 2.05, Ru193 2.17", "H208": "Cu84 1.69, Cu104 1.73, Cu82 1.74"}, "bader_charges_e": {"Cu82": 0.05, "Cu84": 0.22, "C199": -0.31, "H208": -0.1}, "work_function_eV": 3.37, "dipole_e_Å": 1.31}, {"state": "the products on the surface", "energy_eV": -0.06, "lengths_Å": {"C199–H208": 4.17, "H208–Cu82": 3.08, "C199–Cu84": 2.04}, "height_of_its_Ru_above_the_undisturbed_layer's_highest_heavy_atom_Å": -2.9, "bonded_neighbours_Å": {"Cu82": "C199 2.14, 9 Cu at 2.45 to 2.59", "Cu84": "C199 2.04, 9 Cu at 2.45 to 2.71", "C199": "C200 1.45, C198 1.46, Cu84 2.04, Cu82 2.14, Ru193 2.25", "H208": "Cu99 1.72, Cu94 1.73, Cu89 1.74"}, "bader_charges_e": {"Cu82": 0.14, "Cu84": 0.17, "C199": -0.39, "H208": -0.31}, "work_function_eV": 3.27, "dipole_e_Å": 1.38}], "positions_Å": {"the reaction's top": "Cu82 -1.50 5.03 12.11; Cu84 0.72 3.77 12.48; Cu104 0.74 6.32 12.08; Ru193 1.16 3.32 16.10; C194 -0.87 4.02 16.48; C195 0.03 5.13 16.58; C196 0.21 6.01 17.78; C197 -0.38 5.42 19.05; C198 0.66 5.26 15.29; C199 0.17 4.23 14.40; C200 -0.79 3.48 15.16; H201 -1.49 3.65 17.28; H202 1.27 6.22 17.92; H203 -0.26 6.98 17.58; H204 -0.13 6.04 19.92; H205 0.00 4.41 19.23; H206 -1.47 5.36 18.99; H207 1.38 6.01 15.00; H208 -0.06 5.15 13.08; H209 -1.35 2.63 14.79; C210 3.32 3.03 16.36; C211 2.69 2.89 17.64; C212 3.02 3.63 18.90; C213 3.85 4.89 18.66; C214 1.76 1.80 17.53; C215 1.83 1.27 16.21; C216 2.79 2.04 15.49; H217 4.07 3.76 16.10; H218 2.10 3.89 19.42; H219 3.57 2.96 19.57; H220 4.83 4.64 18.26; H221 4.00 5.44 19.59; H222 3.36 5.55 17.95; H223 1.12 1.44 18.33; H224 1.26 0.44 15.81; H225 3.06 1.91 14.45"}, "notes_on_the_results": {"doubts": ["Its saddle wasn't followed down to the reactants and the products.", "The search moved inhibitors by up to 3.8 Å across the face, and the energies include that. No barrier to those moves was calculated, so the layer may block more than this shows."]}}, {"sort": "an attack at the N that anchors the inhibitor, with a ligand going to the face's Cu", "equation": "[C₁₂H₂₈NSi]* + Ru(EtCp)₂ → EtCp* + [C₁₂H₂₈NSi]Ru(EtCp)*", "outcome": "Its products didn't keep their bonds as DFT relaxed them."}], "rates": {"celsius": [150, 250, 350], "gas_pressure_Pa": 10, "log10_collisions_with_a_site_per_second": [4.2, 4.1, 4.1], "the_whole_molecule": {"vibrations": "estimated", "entropy_of_adsorption_J_per_mol_K_at_250_C_and_1_bar": -198, "desorption": {"log10_prefactor_per_second_at_250_C": 18.2, "arrhenius_activation_energy_eV_at_250_C": {"r²SCAN+rVV10": 0.64, "rev-vdW-DF2": 0.56, "optB88-vdW": 0.86}, "log10_rate_constant_per_second": {"r²SCAN+rVV10": [10.6, 12.1, 13.1], "rev-vdW-DF2": [11.5, 12.8, "at once"], "optB88-vdW": [8.0, 10.0, 11.3], "spread": [3.5, 2.8, null]}}, "log10_share_of_sites_taken_if_it_did_not_react": {"r²SCAN+rVV10": [-6.5, -8.0, -9.0], "rev-vdW-DF2": [-7.3, -8.7, -9.6], "optB88-vdW": [-3.8, -5.8, -7.2], "spread": [3.5, 2.9, 2.4]}}, "reactions": [{"equation": "Ru(EtCp)₂ → Ru(EtCp)* + EtCp*"}, {"equation": "Ru(EtCp)₂ → C₁₄H₁₇Ru* + H*, by C–H scission", "note": "By r²SCAN+rVV10 at 250 °C its H could return within a second, so its rate holds only if that H is carried off.", "vibrations": "estimated", "over_its_transition_state_from_the_bound_molecule": {"log10_prefactor_per_second_at_250_C": 12.6, "arrhenius_activation_energy_eV_at_250_C": {"r²SCAN+rVV10": 1.61, "rev-vdW-DF2": 1.73, "optB88-vdW": 1.75}, "log10_rate_constant_per_second": {"r²SCAN+rVV10": [-6.6, -2.9, -0.4], "rev-vdW-DF2": [-8.0, -4.0, -1.4], "optB88-vdW": [-8.2, -4.2, -1.5], "spread": [1.6, 1.3, 1.1]}}, "log10_reverse_rate_constant_per_second": {"r²SCAN+rVV10": [0.3, 2.7, 4.4], "rev-vdW-DF2": [2.4, 4.4, 5.8], "optB88-vdW": [2.3, 4.3, 5.7], "spread": [2.1, 1.7, 1.4]}, "log10_chance_that_a_colliding_molecule_reacts_before_it_leaves": {"r²SCAN+rVV10": [-17.2, -15.0, -13.5], "rev-vdW-DF2": [-19.5, -16.9, -15.0], "optB88-vdW": [-16.2, -14.2, -12.8], "spread": [3.3, 2.7, 2.2]}, "log10_rate_per_site_per_second_if_it_were_the_only_reaction": {"r²SCAN+rVV10": [-13.0, -10.9, -9.4], "rev-vdW-DF2": [-15.3, -12.7, -10.9], "optB88-vdW": [-12.0, -10.1, -8.7], "spread": [3.3, 2.6, 2.2]}}]}}, "on_the_layer_with_one_molecule_missing": {"the_layer_alone": {"room_above_the_roomiest_site_Å": 5.2, "work_function_eV": 3.87, "dipole_e_Å": 0.89}, "binding": {"origin": "It was proposed on the full layer, and DFT began from that layer's structures less the missing molecule, since the search here had found nothing as low.", "value": {"quantity": "adsorption energy of the whole precursor, which is negative where it binds", "eV": {"r²SCAN+rVV10": -1.37, "optB88-vdW": -1.57, "rev-vdW-DF2": -1.2, "r²SCAN+rVV10 on a finer k-mesh": -1.37}, "agreement": "The slab's 3 methods with dispersion agree on the sign, and span 0.37 eV, or 27% of r²SCAN+rVV10's value."}, "held_by": "no bond or hydrogen bond, going by distances", "shortest_distances_Å": {"its H to the face's Cu": 2.34}, "height_of_its_Ru_above_the_undisturbed_layer's_highest_heavy_atom_Å": -0.1, "bader_charge_of_the_bound_molecule_e": -0.08}, "reactions": [{"sort": "scission of its Ru–EtCp bond", "equation": "Ru(EtCp)₂ → Ru(EtCp)* + EtCp*", "outcome": "Its products didn't keep their bonds as DFT relaxed them."}, {"sort": "scission of one of its C–H bonds", "equation": "Ru(EtCp)₂ → C₁₄H₁₇Ru* + H*, by C–H scission", "outcome": "DFT converged a saddle, which in the learned potential leads from the whole precursor to the products. On the way in between the inhibitors, the potential found no hump that lay above both its own top of the reaction and a level 1.1 eV under the gas.", "values": [{"quantity": "energy of the saddle, from the layer and the gas apart", "eV": {"r²SCAN+rVV10": 0.13, "optB88-vdW": 0.19, "rev-vdW-DF2": 0.44, "r²SCAN+rVV10 on a finer k-mesh": 0.18}, "agreement": "The slab's 3 methods with dispersion agree on the sign, and span 0.31 eV, or 238% of r²SCAN+rVV10's value."}, {"quantity": "barrier, from the bound precursor to the saddle", "eV": {"r²SCAN+rVV10": 1.5, "optB88-vdW": 1.76, "rev-vdW-DF2": 1.64, "r²SCAN+rVV10 on a finer k-mesh": 1.54}, "agreement": "The slab's 3 methods with dispersion span 0.26 eV, or 17% of r²SCAN+rVV10's value."}, {"quantity": "that top less the same reaction's on the clean face, each from its own reactants apart, in its own cell and at its own best site, which needn't be the same one", "eV": {"r²SCAN+rVV10": 0.18, "optB88-vdW": 0.01, "rev-vdW-DF2": 0.1}, "agreement": "The slab's 3 methods with dispersion agree on the sign, and span 0.17 eV, or 94% of r²SCAN+rVV10's value."}, {"quantity": "reaction energy with all the products on the surface, from the layer and the gas apart", "eV": {"r²SCAN+rVV10": -1.02, "optB88-vdW": -0.9, "rev-vdW-DF2": -0.61, "r²SCAN+rVV10 on a finer k-mesh": -1.01}, "agreement": "The slab's 3 methods with dispersion agree on the sign, and span 0.41 eV, or 40% of r²SCAN+rVV10's value."}], "states": [{"state": "the reaction's top", "energy_eV": 0.13, "lengths_Å": {"C156–H165": 1.51, "H165–Cu92": 1.54, "C156–Cu92": 2.12}, "height_of_its_Ru_above_the_undisturbed_layer's_highest_heavy_atom_Å": -1.4, "bonded_neighbours_Å": {"Cu92": "H165 1.54, C156 2.12, 9 Cu at 2.47 to 2.60", "C156": "C157 1.47, C153 1.47, Cu92 2.12, Cu96 2.17, Ru151 2.39", "H165": "Cu92 1.54"}, "bader_charges_e": {"Cu92": 0.11, "C156": -0.31, "H165": -0.07}, "work_function_eV": 3.17, "dipole_e_Å": 1.47}, {"state": "the products on the surface", "energy_eV": -1.02, "lengths_Å": {"C156–H165": 2.95, "H165–Cu92": 1.73, "C156–Cu92": 2.14}, "height_of_its_Ru_above_the_undisturbed_layer's_highest_heavy_atom_Å": -1.2, "bonded_neighbours_Å": {"Cu92": "H165 1.73, C156 2.14, 9 Cu at 2.44 to 2.68", "C156": "C157 1.46, C153 1.46, Cu96 2.05, Cu92 2.14, Ru151 2.27", "H165": "Cu88 1.71, Cu93 1.72, Cu92 1.73"}, "bader_charges_e": {"Cu92": 0.24, "C156": -0.39, "H165": -0.32}, "work_function_eV": 3.38, "dipole_e_Å": 1.29}], "positions_Å": {"the reaction's top": "Cu92 5.09 1.20 12.19; Cu96 5.04 -1.23 12.58; Ru151 4.40 -1.61 15.46; C152 5.06 0.18 16.44; C153 5.79 0.10 15.22; C154 7.28 0.11 15.19; C155 7.84 1.50 15.47; C156 4.86 0.30 14.09; C157 3.54 0.30 14.74; C158 3.67 0.30 16.15; H159 5.50 0.13 17.43; H160 7.67 -0.60 15.93; H161 7.64 -0.26 14.22; H162 7.47 2.23 14.74; H163 8.93 1.50 15.40; H164 7.55 1.85 16.47; H165 5.16 1.72 13.65; H166 2.60 0.41 14.22; H167 2.86 0.35 16.87; C168 4.99 -3.75 15.32; C169 5.33 -3.23 16.60; C170 6.67 -3.20 17.25; C171 6.83 -4.37 18.23; C172 4.10 -2.81 17.21; C173 3.02 -3.09 16.32; C174 3.57 -3.67 15.15; H175 5.69 -4.16 14.60; H176 7.44 -3.24 16.48; H177 6.81 -2.26 17.78; H178 6.63 -5.32 17.74; H179 6.13 -4.28 19.06; H180 7.84 -4.40 18.64; H181 4.01 -2.36 18.19; H182 1.97 -2.89 16.50; H183 3.01 -4.02 14.30"}}, {"sort": "an attack at the N that anchors the inhibitor, with a ligand going to the face's Cu", "equation": "[C₁₂H₂₈NSi]* + Ru(EtCp)₂ → EtCp* + [C₁₂H₂₈NSi]Ru(EtCp)*", "outcome": "Its products didn't keep their bonds as DFT relaxed them."}], "rates": {"celsius": [150, 250, 350], "gas_pressure_Pa": 10, "log10_collisions_with_a_site_per_second": [4.2, 4.1, 4.1], "the_whole_molecule": {"vibrations": "estimated", "entropy_of_adsorption_J_per_mol_K_at_250_C_and_1_bar": -198, "desorption": {"log10_prefactor_per_second_at_250_C": 18.2, "arrhenius_activation_energy_eV_at_250_C": {"r²SCAN+rVV10": 1.26, "rev-vdW-DF2": 1.09, "optB88-vdW": 1.46}, "log10_rate_constant_per_second": {"r²SCAN+rVV10": [3.3, 6.1, 8.1], "rev-vdW-DF2": [5.3, 7.8, 9.4], "optB88-vdW": [0.8, 4.2, 6.4], "spread": [4.5, 3.6, 3.0]}}, "log10_share_of_sites_taken_if_it_did_not_react": {"r²SCAN+rVV10": [0.0, -2.0, -4.0], "rev-vdW-DF2": [-1.1, -3.6, -5.3], "optB88-vdW": [0.0, -0.3, -2.3], "spread": [1.1, 3.3, 3.0]}}, "reactions": [{"equation": "Ru(EtCp)₂ → C₁₄H₁₇Ru* + H*, by C–H scission", "note": "By r²SCAN+rVV10 at 250 °C its H could return within a second, so its rate holds only if that H is carried off.", "vibrations": "estimated", "over_its_transition_state_from_the_bound_molecule": {"log10_prefactor_per_second_at_250_C": 13.2, "arrhenius_activation_energy_eV_at_250_C": {"r²SCAN+rVV10": 1.32, "rev-vdW-DF2": 1.46, "optB88-vdW": 1.58}, "log10_rate_constant_per_second": {"r²SCAN+rVV10": [-2.5, 0.5, 2.5], "rev-vdW-DF2": [-4.1, -0.8, 1.4], "optB88-vdW": [-5.6, -2.0, 0.4], "spread": [3.1, 2.5, 2.1]}}, "log10_reverse_rate_constant_per_second": {"r²SCAN+rVV10": [-0.9, 1.7, 3.4], "rev-vdW-DF2": [0.3, 2.7, 4.3], "optB88-vdW": [0.0, 2.4, 4.0], "spread": [1.2, 1.0, 0.9]}, "log10_chance_that_a_colliding_molecule_reacts_before_it_leaves": {"r²SCAN+rVV10": [-5.8, -5.7, -5.6], "rev-vdW-DF2": [-9.4, -8.6, -8.0], "optB88-vdW": [-6.4, -6.2, -6.0], "spread": [3.6, 2.9, 2.4]}, "log10_rate_per_site_per_second": {"r²SCAN+rVV10": [-2.6, -1.6, -1.5], "rev-vdW-DF2": [-5.3, -4.5, -3.9], "optB88-vdW": [-5.6, -2.3, -1.9], "spread": [3.0, 2.9, 2.4]}}]}}, "run_times": ["annealing of the layer with the learned potential PET-MAD and D3(BJ), 2 runs (150 to 192 atoms): 426 to 781 s each on 16 vCPUs (AMD EPYC, Intel Xeon).", "search for the precursor's poses on the layer with the learned potential PET-MAD and D3(BJ), 2 runs (183 to 225 atoms): 706 to 1,120 s each on 16 vCPUs (AMD EPYC, Intel Xeon).", "search for the precursor's reaction in the layer with the learned potential PET-MAD and D3(BJ), 6 runs (183 to 225 atoms): 3,641 to 5,700 s each on 16 vCPUs (AMD EPYC, Intel Xeon).", "r²SCAN+rVV10 relaxation of a molecule in the DFT code, with the learned potential PET-MAD choosing the steps (33 atoms): 253 s on 16 vCPUs (AMD EPYC).", "r²SCAN+rVV10 single point of a molecule in the DFT code, with a search for lower electronic states, 2 runs (33 atoms): 33 to 35 s each on 16 vCPUs (AMD EPYC).", "r²SCAN+rVV10 relaxation, with the learned potential PET-MAD choosing the steps, 22 runs (150 to 225 atoms): 69 to 4,912 s each on 16 vCPUs (AMD EPYC, Intel Xeon).", "anneals by molecular dynamics, and relaxations with a learned potential, and not DFT, 8 runs (183 to 225 atoms): 149 to 237 s each on one shared H100.", "r²SCAN+rVV10 single point, with a search for lower electronic states, 11 runs (150 to 225 atoms): 1,157 to 6,913 s each on 16 vCPUs (AMD EPYC, Intel Xeon).", "r²SCAN+rVV10 held relaxation, with the learned potential PET-MAD choosing the steps (225 atoms): 1,481 s on 16 vCPUs (Intel Xeon).", "r²SCAN+rVV10 search for a saddle in the DFT code, with the learned potential PET-MAD choosing the steps, 4 runs (183 to 225 atoms): 1,047 to 1,827 s each on 16 vCPUs (AMD EPYC, Intel Xeon).", "rev-vdW-DF2 single point, with a search for lower electronic states, 9 runs (150 to 225 atoms): 504 to 5,266 s each on 16 vCPUs (AMD EPYC, Intel Xeon).", "optB88-vdW single point, with a search for lower electronic states, 9 runs (150 to 225 atoms): 632 to 3,755 s each on 16 vCPUs (AMD EPYC, Intel Xeon).", "r²SCAN+rVV10 single point, with a search for lower electronic states, 10 runs (150 to 225 atoms): 939 to 7,640 s each on 60 vCPUs (AMD EPYC, Intel Xeon).", "rev-vdW-DF2 single point of a molecule in the DFT code, with a search for lower electronic states (33 atoms): 31 s on 16 vCPUs (Intel Xeon).", "optB88-vdW single point of a molecule in the DFT code, with a search for lower electronic states (33 atoms): 23 s on 16 vCPUs (AMD EPYC).", "a run of the DFT code that needed more memory, 2 runs (225 atoms): 1,757 to 2,696 s each on 16 vCPUs (Intel Xeon).", "rev-vdW-DF2 single point, with a search for lower electronic states (225 atoms): 478 s on 32 vCPUs (Intel Xeon).", "optB88-vdW single point, with a search for lower electronic states (225 atoms): 430 s on 32 vCPUs (AMD EPYC)."]}